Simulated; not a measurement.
{"fragment": "CH3C(C)CCH2", "formula": "C5H5", "face": "CsCl-type RuSi(110)", "about": "Part of a network of reactions for the thermal atomic layer deposition of RuSi on itself. The slab was cut from the crystal at rev-vdW-DF2's lattice (a = 2.931 Å), and is 6.3 Å thick, with its lowest 50% of atoms held and Ru and Si outermost. In rev-vdW-DF2 it had the lowest surface energy of 8 endings of 5 low-index faces that aren't polar, each in its smallest cell, at chemical potentials midway between those of the film's equilibria with its two neighbouring solids. In rev-vdW-DF2's tests of this slab with Cl, CO and an adatom, a finer k-mesh than the energies' moved an energy of adsorption by up to 0.03 eV (1.5%), a wider cell (where the site was the same) by 0.02 eV (1.1%), and more held layers by 0.04 eV (2.2%), where the percentages are of those energies' mean size. The film is taken to be this form of the crystal, though it may grow in another, or be amorphous.", "method": "Plane-wave PAW DFT. rev-vdW-DF2 made the structures and vibrations, from starts that learned potentials proposed, and r²SCAN+rVV10, optB88-vdW and RPBE are single points on those structures. optB88-vdW is close kin to rev-vdW-DF2, so their agreement shows little, and RPBE has no dispersion, so it binds large fragments too weakly. A star marks what is adsorbed. Each fragment is alone in its cell on a clean face, where a film that grows is crowded and rough. Energies are electronic, with no zero-point energy unless they say so. The slab is Ru32Si32, with its lowest 32 atoms held, in a cell of 0.97 nm² by 22.5 Å, with a dipole correction. Its k-mesh is 2×2 shifted for structures and 3×3 for energies, which are extrapolated from a Gaussian smearing of 0.2 eV. Each energy had a search for lower electronic states. rev-vdW-DF2's also tested for a magnet, and the other methods have spin only where it found one. Free molecules and solids were relaxed in rev-vdW-DF2 too, in cells and meshes of their own, and each method has one cutoff for them and the slab. Atoms count as bonded within 1.22 times the sum of their covalent radii plus 0.1 Å, and hollows of different stacking aren't told apart. Wavenumbers are with the slab held still, so by the reduced mass the stretch of a bond to one of its atoms is too low, by up to about half where that atom is much the lighter.", "search": "The learned potential PET-MAD relaxed 112 starts, which were made by docking it at random sites. It then tried 96 changes to the lowest. Another learned potential relaxed 144 more starts. DFT relaxed 2 of the proposed structures.", "known_errors": ["Against 9 binding energies of H, O and small molecules on Ru, Rh and Ir, derived from measurements, the mean absolute error was 0.33 eV (29% of the mean size) in rev-vdW-DF2, 0.49 (43%) in r²SCAN+rVV10, 0.33 (29%) in optB88-vdW and 0.29 (25%) in RPBE. In rev-vdW-DF2, all of them were too strong. RPBE's error is mostly that of NH₃ and two alkanes, which it binds too weakly or not at all. In rev-vdW-DF2, 7 differences between them of over 0.2 eV (0.61 on average) were 25% off, and 100% had the right sign. So rev-vdW-DF2 missed our pass mark (0.2 eV and 25%, with differences under 50% off and 85% right in sign). Trends between faces are barely tested. No measured case had a halogen, a precursor or a large ligand, or was on Mo or a compound.", "A random 75 early fragments were searched again, about three times as hard and from another seed. In rev-vdW-DF2 that found a state over 0.1 eV lower (3% of a mean formation energy) in 6 of them, by at most 0.8 eV. The larger ones among them had had about 50 to 65 starts on PET-MAD, where later ones have 112."], "first_starts_that_became_something_else_on_PET-MAD": {"cyclo[C(CH2)C(CH3)C]*": 2, "[CH3][C]1[C]2[CH2][C]12*": 1}, "formation_energy_eV": {"reaction": "5 CH4(g) → CH3C(C)CCH2* + 7.5 H2(g)", "rev-vdW-DF2": 5.22, "r²SCAN+rVV10": 5.86, "optB88-vdW": 5.28, "RPBE": 7.09, "range": "1.87 eV, 32% of their mean size (0.64 eV without RPBE)", "signs": "agree"}, "in_rev-vdW-DF2": {"bonded": "C to 2 Ru and 1 Si; C to 1 Ru (×2); C to 1 Ru and 1 Si", "bonds_to_the_slab_Å": {"C1–Si(s)": [1.84], "C1–Ru(s)": [2.11, 2.13], "C2–Ru(s)": [2.2], "C7–Si(s)": [1.91], "C7–Ru(s)": [2.33], "C8–Ru(s)": [2.22]}, "own_bonds_Å": {"C1–C2": 1.44, "C2–C3": 1.51, "C2–C7": 1.46, "C7–C8": 1.46}, "bader_charge_e": -1.86, "bader_charges_e": {"C1": -1.04, "C2": -0.05, "C3": 0.04, "C7": -0.75, "C8": -0.15}, "work_function_eV": {"clean": 5.14, "with_it": 4.65}, "d_band_centre_of_the_bonded_atoms_when_clean_eV": -1.33, "largest_move_of_a_slab_atom_Å": 0.31, "wavenumbers_cm-1": "126 148 172 235 297 359 376 435 494 546 597 648 684 822 923 967 1002 1058 1114 1249 1291 1350 1410 1427 1432 2931 2985 2998 3029 3047", "poses_and_their_eV_above_it_on_the_structures_mesh": [["C to 2 Ru and 1 Si; C to 1 Ru (×2); C to 1 Ru and 1 Si", 0.0], ["C to 2 Ru and 1 Si; C to 1 Ru; C to 1 Ru and 1 Si; C to 1 Si", 0.52]], "structure_Å": "C1 0.00 0.00 1.06; C2 0.94 0.68 1.91; C3 1.54 0.02 3.13; H4 2.62 0.21 3.22; H5 1.38 -1.06 3.09; H6 1.05 0.41 4.04; C7 1.29 2.04 1.53; C8 2.46 2.78 2.01; H9 3.15 2.24 2.66; H10 2.25 3.78 2.39; Si(s) -1.27 0.77 -0.02; Ru(s) 1.70 0.46 -0.14; Ru(s) -0.05 -1.79 -0.05; Si(s) 0.42 3.01 0.13; Ru(s) 3.23 2.96 -0.07"}, "run_times": ["a search for a fragment's poses with the learned potential PET-MAD (74 atoms): 324 s on 16 vCPUs (AMD EPYC).", "relaxations with a learned potential, and not DFT (74 atoms): 17 s on one shared H100.", "rev-vdW-DF2 relaxation of a slab, 3 runs (64 to 74 atoms): 22 to 52 s each on 16 vCPUs (AMD EPYC).", "rev-vdW-DF2 single point on a slab, with a search for lower electronic states, 3 runs (64 to 74 atoms): 13 to 136 s each on 16 vCPUs (AMD EPYC).", "r²SCAN+rVV10 single point on a slab, with a search for lower electronic states, 2 runs (64 to 74 atoms): 57 to 75 s each on 16 vCPUs (AMD EPYC).", "optB88-vdW single point on a slab, with a search for lower electronic states, 2 runs (64 to 74 atoms): 25 to 69 s each on 16 vCPUs (AMD EPYC, Intel Xeon).", "RPBE single point on a slab, with a search for lower electronic states, 2 runs (64 to 74 atoms): 15 to 27 s each on 16 vCPUs (AMD EPYC).", "rev-vdW-DF2 force constants of an adsorbate by finite differences in the DFT code, 2 runs (74 atoms): 247 to 642 s each on 16 vCPUs (AMD EPYC, Intel Xeon)."]}